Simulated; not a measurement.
{"formula": "PbY2O4", "space_group": "Fd-3m", "property": "refractive index and optical absorption", "method": {"name": "r²SCAN by independent particles, moved to HSE06's gap, without excitons, local fields, phonons or spin–orbit coupling", "program": "dft", "known_error": "In our tests on 54 crystals with direct gaps over 1.2 eV, it missed the refractive index measured below the gap by 3% on average, while Abbe numbers were about a quarter too high, and absorption near the edge was often only half the measured."}, "notes": ["The onsets share the error of HSE06's gap. In our tests on 56 compounds of Tl, Pb or Bi, HSE06 without spin–orbit coupling missed the measured gap by 0.5 eV on average, and was usually too wide.", "Coordinates of k are in the reciprocal axes of the conventional cell.", "The remaining notes are on the crystal's structure and ground state.", "The gap in r²SCAN is typically 20 to 30% too narrow, by our tests.", "With spin–orbit coupling a gap in r²SCAN is usually too narrow, so it needn't be nearer the real one than the gap without."], "caution": "Some of these results are doubtful; see the notes after them.", "values": {"refractive_index_at_long_wavelengths": 2.07, "electronic_permittivity": 4.3, "refractive_index_at_589_nm": 2.14, "abbe_number": 20, "onset_of_direct_absorption_at_1_per_μm_eV": 4.12, "onset_above_band_gap_eV": 0.01, "onset_of_direct_absorption_at_10_per_μm_eV": 4.13, "direct_absorption_at_589_nm_per_μm": 0, "efficiency_of_an_ideal_solar_cell_0.5_μm_thick_by_direct_absorption_percent": 0.0}, "structure": {"origin_choice": 2, "cell": {"a": 9.803}, "sites": [["Pb", "8a", 0.125, 0.125, 0.125], ["Y", "16d", 0.5, 0.5, 0.5], ["O", "32e", 0.2678, 0.2678, 0.2678]], "relaxed_in": "r²SCAN", "starting_structure": "a calculated one from the Open Quantum Materials Database"}, "ground_state": {"method": "r²SCAN", "program": "dft", "energy_above_hull_meV_per_atom": 96, "magnetic_order": "none"}, "notes_on_the_results": {"notes": ["Every transition is moved up by 0.64 eV, which makes the least direct gap 4.12 eV, as in HSE06. That is also its band gap, to within 0.02 eV.", "The transition across r²SCAN's least direct gap, at a point near k = (0.78, 0.69, 0), is allowed: its Kane energy 2|p|²/m is 1.16 eV, as a mean over polarisations.", "Up to 11 eV, the mean ε₂, smoothed by 0.1 eV, has peaks of 3.5 at 4.4 eV and 7.2 at 6.7 eV.", "Spin–orbit coupling, which is left out, narrows the least direct gap by 0.37 eV, and may move the onsets by as much."]}, "run_times": {"this_property": ["HSE06 single point with band energies (14 atoms, 3×3×3 k-mesh, bands at 7 k-points): 12 s on 16 vCPUs (Intel Xeon).", "r²SCAN single point with independent-particle optics (14 atoms, 4×4×4 k-mesh, 128 bands, k·p interpolation between the k-points): 25 s on 4 vCPUs (Intel Xeon).", "r²SCAN single point with independent-particle optics (14 atoms, 4×4×4 k-mesh, 1 k-point for the optics, 44 empty bands): 9 s on 4 vCPUs (Intel Xeon).", "Together these used 5.5 vCPU-minutes."]}}